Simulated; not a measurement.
{"formula": "Eu3S4", "space_group": "I-43d", "property": "the gap and the moments in a hybrid functional", "method": {"name": "a repeat of a hybrid functional, starting from the crystal as relaxed in r²SCAN", "program": "Our DFT code for the ground state", "settings": {"hybrid": "HSE06"}, "the_first_calculation_was_run_in": "HSE06", "as_run": ["HSE06 couldn't be repeated in VASP. VASP can't start from the orbitals that this state needs."], "the_first_calculation_in_general": "Bands and any moments are made self-consistent in the hybrid from the ground state's magnetic order, with atoms held and without spin–orbit coupling. The less a crystal screens, the more exact exchange it needs. In our tests against 125 nonmagnetic solids' measured gaps, HSE06 was mostly nearer where PBE0 gave under 5 eV, which averaged 0.5 too wide. PBE0 was nearer above. Beyond 6.5 eV both fell short. Our DFT code gives the levels and the moments, and our own scripts find the band edges among them.", "caveats": ["The ground state's runs didn't search the filling of the open d or f shell, so a state of lower energy, perhaps with a gap, may have been missed.", "Those differ slightly, which adds to the error of any difference between the runs, and can by itself fail a check."]}, "structure": {"cell": {"a": 8.576}, "sites": [["Eu", "12a", 0.375, 0, 0.25], ["S", "16c", 0.0724, 0.0724, 0.0724]], "relaxed_in": "r²SCAN", "starting_structure": "a measured one from the Crystallography Open Database"}, "values": {}, "notes_on_the_results": {"notes": ["HSE06 couldn't be repeated in VASP. VASP can't start from the orbitals that this state needs."]}}